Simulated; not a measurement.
{"formula": "La2Hf2O7", "space_group": "Fd-3m", "property": "the optical frequencies, with the atoms that move in each", "method": {"name": "lattice dynamics at Γ, starting from the crystal as relaxed in r²SCAN", "program": "our DFT code", "run_in": "r²SCAN", "as_run": ["Our DFT code calculated the vibrations at Γ by perturbation theory in r²SCAN, for the relaxed crystal."], "in_general": "The harmonic frequencies at the zone centre of the primitive cell are calculated in the ground state's own method and magnetic order, for a metal or an insulator. They leave out the longitudinal shift, anharmonicity and the rest of the zone, so they can't show that a crystal is stable. Against 15 or more crystals' measurements, r²SCAN's and HSE06's highest frequency was typically 2 or 3% off, more if soft. Our DFT code gives the force constants, or VASP the forces on displaced atoms, from which our own scripts take them. The scripts impose the crystal's symmetry and the acoustic sum rule, and find the modes."}, "notes": ["Our DFT code calculated the vibrations at Γ by perturbation theory in r²SCAN, for the relaxed crystal."], "values": {"lowest_optical_vibration_at_Γ_in_cm⁻¹": 52, "highest_vibration_at_Γ_without_the_longitudinal_shift_in_cm⁻¹": 756}, "structure": {"origin_choice": 2, "cell": {"a": 10.773}, "sites": [["La", "16c", 0, 0, 0], ["Hf", "16d", 0.5, 0.5, 0.5], ["O", "8a", 0.125, 0.125, 0.125], ["O", "48f", 0.42, 0.125, 0.125]], "relaxed_in": "r²SCAN", "starting_structure": "a calculated one from the Materials Project"}, "notes_on_the_results": {"notes": ["Optical vibrations at Γ in cm⁻¹, each with the element that has the largest share of its kinetic energy: 52 (×3, 98% La), 86 (×3, 48% Hf), 88 (×2, 65% La), 104 (×3, 95% Hf), 132 (×2, 47% O), 134 (×3, 84% La), 167 (×3, 60% Hf), 204 (93% Hf), 238 (×3, 98% O), 246 (×3, 100% O), 264 (85% La), 278 (×3, 98% O), 289 (×3, 55% O), 301 (×3, 100% O), 315 (×2, 100% O), 318 (×2, 50% O), 354 (×3, 92% O), 362 (87% O), 392 (×3, 100% O), 491 (100% O), 495 (×3, 96% O), 514 (×3, 100% O), 563 (×3, 99% O), 578 (×3, 100% O), 756 (×3, 100% O). In a polar crystal these are the transverse frequencies.", "Each element's frequency in cm⁻¹, if one of its atoms moved in every primitive cell, all in step, with the other atoms held, as a root mean square over sites and directions: La 145, Hf 173 and O 427. The root mean square of all the frequencies at Γ, with the three acoustic ones as zero, is 354 cm⁻¹."]}, "run_times": {"this_calculation": ["Our DFT code, r²SCAN DFPT Γ-point phonons with their ground state (22 atoms, 3×3×3 k-mesh): 38 s on 16 vCPUs (AMD EPYC)."]}}